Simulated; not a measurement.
{"formula": "Cu3Mo4O12", "space_group": "R-3", "property": "electric field gradients and quadrupole couplings", "method": {"name": "r²SCAN+U (U = 2.7 eV on Mo)", "program": "dft", "known_error": "In our tests on 74 crystals, none a known magnet or with a U, 83 quadrupole couplings lay typically 10% from the measured ones, but small ones can be far off, and in four salts with nearly degenerate d orbitals Fe's Mössbauer splittings were mostly 1.6 to 3 times too large."}, "notes": ["The gradients are for atoms at rest. Vzz is the tensor's principal value of largest size. A coupling is the size of eQVzz/h, for the isotope's tabulated quadrupole moment Q (Stone, IAEA, INDC(NDS)-0833, 2021). A site's number counts its element's sites in the structure's order.", "The gradients are those of the magnetic state, whose order, uneven filling of the orbitals or slight distortion can give a site a gradient or an asymmetry that the structure's symmetry forbids. Where it makes a site's atoms differ, the largest is given. An NQR line leaves out the hyperfine field of that order, which would split it.", "The remaining notes are on the crystal's structure and ground state.", "r²SCAN binds monovalent Cu in oxides too weakly against divalent Cu and the metal, by about 0.1 eV for each Cu atom in our test against measurement. So it makes Cu₂O unstable against CuO and Cu, though the real one is stable.", "The gap in r²SCAN+U may be too narrow, but a U on Mo or W can also open a gap in a crystal that is really a metal.", "r²SCAN+U can choose the wrong magnetic order, or give one to a crystal that really has none.", "With a U, an order of the d orbitals can distort a crystal far more than it really does."], "caution": "The crystal's structure or ground state is in some doubt; see the notes after the results.", "values": {"sites": {"Cu": {"Vzz_1e21_V_per_m2": -4.82, "asymmetry": 0.12, "Vzz_axis": "at 88° to its shortest bond (to O)", "isotope": "63Cu", "quadrupole_coupling_size_MHz": 25.6, "highest_NQR_line_MHz": 12.8}, "Mo1": {"Vzz_1e21_V_per_m2": 2.07, "asymmetry": 0.0, "isotope": "95Mo", "quadrupole_coupling_size_MHz": 1.1, "highest_NQR_line_MHz": 0.33}, "Mo2": {"Vzz_1e21_V_per_m2": 9.92, "asymmetry": 0.35, "isotope": "95Mo", "quadrupole_coupling_size_MHz": 5.28, "highest_NQR_line_MHz": 1.55}, "O1": {"Vzz_1e21_V_per_m2": -3.7, "asymmetry": 0.16, "isotope": "17O", "quadrupole_coupling_size_MHz": 2.29, "highest_NQR_line_MHz": 0.684}, "O2": {"Vzz_1e21_V_per_m2": -3.03, "asymmetry": 0.27, "isotope": "17O", "quadrupole_coupling_size_MHz": 1.88, "highest_NQR_line_MHz": 0.556}}}, "structure": {"cell": {"a": 10.573, "c": 6.485}, "sites": [["Cu", "9d", 0.5, 0, 0.5], ["Mo", "3a", 0, 0, 0], ["Mo", "9e", 0.5, 0, 0], ["O", "18f", 0.014, 0.1579, 0.1672], ["O", "18f", 0.0477, 0.2716, 0.5848]], "relaxed_in": "r²SCAN+U (U = 2.7 eV on Mo)", "starting_structure": "a calculated one from the Materials Project"}, "ground_state": {"method": "r²SCAN+U", "program": "dft", "energy_above_hull_meV_per_atom": 4, "magnetic_order": "ferrimagnetic"}, "notes_on_the_results": {"notes": ["By Löwdin's projections, Cu's d orbitals hold 9.38 electrons, and dxy + dx²−y² − (dxz + dyz)/2 − dz² is −0.50, with z along the axis of Vzz. These counts move charge from anions to cations, so they compare only between sites with like neighbours, and to about 0.03 electron. A positive imbalance makes Vzz more positive, but uneven p orbitals, which aren't counted, often outweigh it.", "The remaining notes are on the crystal's structure and ground state.", "The crystal's relaxation began in space group Im-3 with 19 atoms in the primitive cell, and didn't keep that symmetry.", "Against the structure on which the magnetic orders were first compared, the lowest one's relaxation shifts atoms by up to 0.06 Å.", "The electrons with a U may settle in several states, and this is the lowest that a search found in this cell."]}, "run_times": {"this_property": ["r²SCAN+U single point with electric field gradients (19 atoms, 6×6×6 k-mesh, spin-polarised): 15 s on 16 vCPUs (AMD EPYC).", "r²SCAN+U single point (19 atoms, 6×6×6 k-mesh, spin-polarised): 46 s on 16 vCPUs (AMD EPYC).", "Together these used 16 vCPU-minutes."]}}